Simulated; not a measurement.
{"fragment": "AlClF2", "formula": "AlClF2", "face": "γ-TiAl(110)", "about": "Part of a network of reactions for the thermal atomic layer deposition of TiAl on itself. The slab was cut from the crystal at rev-vdW-DF2's lattice (a = 2.808, c = 4.064 Å), and is 8.4 Å thick, with its lowest 57% of atoms held and Al outermost. Its indices are those of the usual four-atom cell, whose a is √2 times that one. In rev-vdW-DF2 it had the lowest surface energy, by only 1 to 3%, of 8 endings of 5 low-index faces that aren't polar, each in its smallest cell, at chemical potentials midway between those of the film's equilibria with its two neighbouring solids. In rev-vdW-DF2's tests of this slab with Cl, CO and an adatom, a finer k-mesh than the energies' moved an energy of adsorption by up to 0.02 eV (1.3%), a wider cell (where the site was the same) by 0.02 eV (1.4%), and more held layers by 0.09 eV (6.0%), where the percentages are of those energies' mean size. The film is taken to be this form of the crystal, though it may grow in another, or be amorphous. The clean slab has no moment in rev-vdW-DF2, but r²SCAN+rVV10 has a magnetic state that is 5 meV an atom lower, which isn't used.", "method": "Plane-wave PAW DFT. rev-vdW-DF2 made the structures and vibrations, from starts that learned potentials proposed, and r²SCAN+rVV10, optB88-vdW and RPBE are single points on those structures. optB88-vdW is close kin to rev-vdW-DF2, so their agreement shows little, and RPBE has no dispersion, so it binds large fragments too weakly. A star marks what is adsorbed. Each fragment is alone in its cell on a clean face, where a film that grows is crowded and rough. Energies are electronic, with no zero-point energy unless they say so. The slab is Al48Ti36, with its lowest 48 atoms held, in a cell of 1.37 nm² by 25 Å, with a dipole correction. Its k-mesh is 2×2 shifted for structures and 3×3 for energies, which are extrapolated from a Gaussian smearing of 0.2 eV. Each energy had a search for lower electronic states. rev-vdW-DF2's also tested for a magnet, and the other methods have spin only where it found one. Free molecules and solids were relaxed in rev-vdW-DF2 too, in cells and meshes of their own, and each method has one cutoff for them and the slab. Atoms count as bonded within 1.22 times the sum of their covalent radii plus 0.1 Å, and hollows of different stacking aren't told apart. Wavenumbers are with the slab held still, so by the reduced mass the stretch of a bond to one of its atoms is too low, by up to about half where that atom is much the lighter.", "search": "The learned potential PET-MAD relaxed 112 starts, which were made by docking it at random sites. It then tried 64 changes to the lowest. Another learned potential relaxed 144 more starts. DFT relaxed 5 of the proposed structures.", "known_errors": ["Against 9 binding energies of H, O and small molecules on Ru, Rh and Ir, derived from measurements, the mean absolute error was 0.33 eV (29% of the mean size) in rev-vdW-DF2, 0.49 (43%) in r²SCAN+rVV10, 0.33 (29%) in optB88-vdW and 0.29 (25%) in RPBE. In rev-vdW-DF2, all of them were too strong. RPBE's error is mostly that of NH₃ and two alkanes, which it binds too weakly or not at all. In rev-vdW-DF2, 7 differences between them of over 0.2 eV (0.61 on average) were 25% off, and 100% had the right sign. So rev-vdW-DF2 missed our pass mark (0.2 eV and 25%, with differences under 50% off and 85% right in sign). Trends between faces are barely tested. No measured case had a halogen, a precursor or a large ligand, or was on Mo or a compound.", "In all 26 whole reactions that were checked against tabulated enthalpies (of metal halides, carbonyls and RuO₄), all four methods put the way from the gaseous precursor to the film too far uphill, by a mean 1.6 to 1.9 eV a molecule (47% to 57% of the mean size). Their spread doesn't show this error, and how it's shared among the steps is unknown.", "A random 75 early fragments were searched again, about three times as hard and from another seed. In rev-vdW-DF2 that found a state over 0.1 eV lower (3% of a mean formation energy) in 6 of them, by at most 0.8 eV. The larger ones among them had had about 50 to 65 starts on PET-MAD, where later ones have 112."], "first_starts_that_became_something_else_on_PET-MAD": {"AlF2* + Cl*": 13, "AlF* + Cl* + F*": 1}, "adsorption_energy_eV": {"reaction": "AlClF2(g) → AlClF2*", "rev-vdW-DF2": -2.21, "r²SCAN+rVV10": -2.47, "optB88-vdW": -2.24, "RPBE": -1.59, "range": "0.88 eV, 41% of their mean size (0.26 eV without RPBE)", "signs": "agree"}, "formation_energy_eV": {"reaction": "Al(solid) + HCl(g) + 2 HF(g) → AlClF2* + 1.5 H2(g)", "rev-vdW-DF2": -5.7, "r²SCAN+rVV10": -6.05, "optB88-vdW": -6.05, "RPBE": -4.9, "range": "1.15 eV, 20% of their mean size (0.35 eV without RPBE)", "signs": "agree"}, "desorption": {"about": "Whole, by detailed balance with an ideal gas, assuming that every collision sticks with no barrier, on 15 sites a nm². It may react sooner. The adsorbate's atoms vibrate harmonically on a rigid slab, with imaginary modes and those under 50 cm⁻¹ raised to that, which understates the entropy of what is loosely bound.", "°C": [200, 300, 400], "rev-vdW-DF2_zero_point_change_on_adsorbing_eV": 0.01, "free_energy_of_adsorption_at_10_Pa_eV": {"rev-vdW-DF2": [-0.9, -0.64, -0.38], "r²SCAN+rVV10": [-1.16, -0.9, -0.64], "optB88-vdW": [-0.93, -0.66, -0.4], "RPBE": [-0.28, -0.02, 0.24]}, "log10_rate_constant_per_s": {"rev-vdW-DF2": [-5.7, -1.7, 1.0], "r²SCAN+rVV10": [-8.5, -4.1, -1.0], "optB88-vdW": [-6.0, -2.0, 0.8], "RPBE": [0.9, 3.7, 5.6], "range": [9.4, 7.8, 6.6], "range_without_RPBE": [2.8, 2.4, 2.0]}}, "in_rev-vdW-DF2": {"bonded": "Al to 4 Al and 1 Ti; F to 1 Al (×2)", "bonds_to_the_slab_Å": {"Al1–Ti(s)": [2.76], "Al1–Al(s)": [2.77, 2.77, 3.02, 3.02], "F3–Al(s)": [1.9], "F4–Al(s)": [1.9]}, "own_bonds_Å": {"Al1–Cl2": 2.15, "Al1–F3": 1.84, "Al1–F4": 1.84}, "bader_charge_e": -1.2, "bader_charges_e": {"Al1": 1.55, "Cl2": -0.82, "F3": -0.97, "F4": -0.97}, "work_function_eV": {"clean": 4.29, "with_it": 4.87}, "d_band_centre_of_the_bonded_atoms_when_clean_eV": 1.13, "largest_move_of_a_slab_atom_Å": 0.16, "wavenumbers_cm-1": "49 65 108 123 184 191 191 301 350 450 495 497", "poses_and_their_eV_above_it_on_the_structures_mesh": [["Al to 4 Al and 1 Ti; F to 1 Al (×2)", 0.0], ["Al to 4 Al and 1 Ti; F to 1 Al (×2)", 0.04]], "structure_Å": "Al1 0.00 0.00 1.48; Cl2 0.00 -1.48 3.04; F3 -1.41 1.09 1.92; F4 1.41 1.09 1.92; Ti(s) 0.00 -0.20 -1.27; Al(s) 2.05 -1.61 -0.03; Al(s) -2.05 -1.61 -0.03; Al(s) 2.08 1.25 0.15; Al(s) -2.08 1.25 0.15"}, "run_times": ["a search for a fragment's poses with the learned potential PET-MAD (88 atoms): 926 s on 16 vCPUs (Intel Xeon).", "relaxations with a learned potential, and not DFT (88 atoms): 18 s on one shared H100.", "rev-vdW-DF2 relaxation of a slab, 6 runs (84 to 88 atoms): 24 to 211 s each on 16 vCPUs (AMD EPYC, Intel Xeon).", "rev-vdW-DF2 single point on a slab, with a search for lower electronic states, 3 runs (84 to 88 atoms): 22 to 713 s each on 16 vCPUs (AMD EPYC, Intel Xeon).", "r²SCAN+rVV10 single point on a slab, with a search for lower electronic states, 2 runs (84 to 88 atoms): 85 to 221 s each on 16 vCPUs (AMD EPYC).", "optB88-vdW single point on a slab, with a search for lower electronic states, 2 runs (84 to 88 atoms): 35 to 60 s each on 16 vCPUs (AMD EPYC).", "RPBE single point on a slab, with a search for lower electronic states, 2 runs (84 to 88 atoms): 26 to 119 s each on 16 vCPUs (AMD EPYC, Intel Xeon).", "rev-vdW-DF2 force constants of an adsorbate by finite differences in the DFT code (88 atoms): 308 s on 16 vCPUs (AMD EPYC)."]}